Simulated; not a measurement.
{"formula": "C19H13CoNO5", "space_group": "C2/c", "property": "magnetic ground state among collinear orders", "method": {"name": "r²SCAN+rVV10", "program": "dft", "known_error": "On insulators without a U in our tests, it told rightly whether a magnet has a net moment or is an antiferromagnet in 124 of 135, missed measured ordered moments by 0.4 μB on average, and gave an order to 9 of 22 that really have none. Its competing phases and elements may have used any of our builds. Put on one zero, their energies agreed within 0.13 meV per atom in nine of ten, but about one magnetic run in fifty ended in another state."}, "notes": ["The moments are spins alone, and a site's is that within a sphere whose radius is about 0.4 of its atom's shortest bond.", "Without a U, the gap in r²SCAN+rVV10 of a compound with moments on an open d shell can be several times too narrow."], "caution": "Some of these results are doubtful; see the notes after them.", "structure": {"cell": {"a": 12.886, "b": 17.83, "c": 7.105, "beta": 116.73}, "sites": [["N", "4e", 0, 0.132, 0.25], ["H", "4e", 0, 0.5882, 0.25], ["H", "8f", 0.0744, 0.2316, 0.6623], ["H", "8f", 0.1735, 0.1334, 0.3293], ["H", "8f", 0.1771, 0.3822, 0.2934], ["H", "8f", 0.1777, 0.4826, 0.7997], ["H", "8f", 0.182, 0.2729, 0.326], ["H", "8f", 0.1628, 0.3581, 0.762], ["Co", "4a", 0, 0, 0], ["C", "4e", 0, 0.2877, 0.25], ["C", "4e", 0, 0.3701, 0.25], ["C", "4e", 0, 0.5274, 0.25], ["C", "8f", 0.0995, 0.169, 0.296], ["C", "8f", 0.0991, 0.4106, 0.2767], ["C", "8f", 0.1005, 0.246, 0.2929], ["C", "8f", 0.0992, 0.4883, 0.2777], ["C", "8f", 0.143, 0.103, 0.8778], ["C", "8f", 0.1518, 0.24, 0.8096], ["C", "8f", 0.2007, 0.1784, 0.9415], ["C", "8f", 0.2006, 0.3109, 0.867], ["O", "4e", 0, 0.0572, 0.25], ["O", "8f", 0.0997, 0.0874, 0.6846], ["O", "8f", 0.1409, 0.0626, 0.0218]], "relaxed_in": "r²SCAN+rVV10", "starting_structure": "a measured one from the Crystallography Open Database"}, "values": {"magnetic_order": "antiferromagnetic", "kind_of_order_is_decided_in_this_method": true, "net_moment_μB_per_formula_unit": 0.0, "site_moments_μB": {"Co": [2.56, -2.56]}, "list_of_orders": [{"order": "the ground state's order (spins opposed in all of the Co–Co pairs at 3.55 Å and all at 10.63 Å)", "energy_meV_per_magnetic_atom": -1.8}, {"order": "spins opposed in all of the Co–Co pairs at 3.55 Å and half at 10.63 Å", "energy_meV_per_magnetic_atom": -1.8}, {"order": "spins opposed in all of the Co–Co pairs at 3.55 Å and none at 10.63 Å", "energy_meV_per_magnetic_atom": -1.8}, {"order": "spins opposed in half of the Co–Co pairs at 3.55 Å and half at 10.63 Å", "energy_meV_per_magnetic_atom": -0.8}, {"order": "parallel spins", "energy_meV_per_magnetic_atom": 0}]}, "ground_state": {"method": "r²SCAN+rVV10", "program": "dft", "energy_above_hull_meV_per_atom": 227}, "notes_on_the_results": {"notes": ["By their coarse meshes of k-points, the list's energies can be several meV off.", "Spins are opposed in all of the Co–Co pairs at 3.55 Å. The spins form alternating (1 1 −1) layers, 3.3 Å apart.", "This is the lowest state found from eight collinear starts. The list's distances and energies, per Co, are from rougher runs with fewer k-points, on the structure relaxed from parallel spins. With the two compared states relaxed and with the full k-points, this state lies 1.9 meV per Co below parallel spins. The list leaves out further states, from 0.0 up."]}}